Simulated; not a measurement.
{"formula": "YTi2Pt9", "space_group": "P4/mmm", "property": "orbital make-up of the electronic states", "method": {"name": "r²SCAN, with Löwdin's projections of the states", "program": "our DFT code", "known_error": "In our tests on 61 crystals, our DFT code and VASP agreed within 0.05 eV on a centre and 1 point on a share nine times in ten, but another choice of orbitals often changes a share by 10 to 60% of itself, and typically moves a centre by 0.1 eV, or by 0.3 for an early metal's d and 0.7 for a metal's p."}, "notes": ["Our DFT code projects the states on free atoms' orbitals, made orthogonal by Löwdin's method, and our own script averages over energy, so counts and shares are approximate.", "A shell's centre is the mean energy of the middle 80% of its filled states, over all its element's atoms, and its marks are the means around their 10% and 90% points. Its count includes its share of the bonds, so a formally empty shell has one too.", "Energies are from the Fermi level, and states are counted down to −12 eV, or −17 for Y 4d and Ti 3d. A shell may have gaps between its marks, so its centre is a mean and needn't be a level. Weight in a distant band can pull a mark far out, and the centre too.", "Densities of states are of both spins, and are converged to about 5%, except beside narrow peaks and in dips. Those at the Fermi level are averaged over about 0.1 eV, so beside a steep edge they take in its tail.", "The rest of the states lies in shells that aren't named, such as most elements' outer s, or in no orbital, as between the atoms. Most metals' empty p shells aren't projected on, so their neighbours' counts and shares take in part of that weight.", "The d shell of Y is wide enough to take in part of the neighbours' states, so its weight in the filled states and at the Fermi level can be too high.", "These states are calculated without spin–orbit coupling, which would split Pt 5d."], "structure": {"cell": {"a": 3.981, "c": 11.928}, "sites": [["Y", "1a", 0, 0, 0], ["Ti", "2g", 0, 0, 0.3353], ["Pt", "1c", 0.5, 0.5, 0], ["Pt", "2e", 0, 0.5, 0.5], ["Pt", "2h", 0.5, 0.5, 0.34], ["Pt", "4i", 0, 0.5, 0.1809]], "relaxed_in": "r²SCAN", "starting_structure": "a calculated one from the Alexandria database"}, "values": {"filled_shells": {"Y 4d": {"electrons_per_atom": 2.2, "centre_eV": -3.67, "lower_mark_eV": -6.1, "upper_mark_eV": -1.1}, "Ti 3d": {"electrons_per_atom": 2.7, "centre_eV": -3.18, "lower_mark_eV": -6.1, "upper_mark_eV": -0.9}, "Pt 5d": {"electrons_per_atom": 9.0, "centre_eV": -3.67, "lower_mark_eV": -6.0, "upper_mark_eV": -1.3}}, "states_at_the_fermi_level_per_eV_per_atom": 0.32, "mean_states_per_eV_per_atom_in_ranges_from_the_fermi_level": {"−1.5 to 0 eV": 0.7, "−0.3 to 0 eV": 0.5, "0 to 0.3 eV": 0.22, "0 to 1.5 eV": 0.85}, "shares_at_the_fermi_level_percent": {"Pt 5d": 86, "Ti 3d": 7, "Y 4d": 1, "the rest": 6}, "states_at_the_fermi_level_per_eV_per_atom_of_its_element": {"Y 4d": 0.042, "Ti 3d": 0.13, "Pt 5d": 0.37}}, "ground_state": {"method": "r²SCAN", "program": "our DFT code", "energy_above_hull_meV_per_atom": 0, "magnetic_order": "none"}, "notes_on_the_results": {"notes": ["Within 1.5 eV of the Fermi level the density of states, per eV and atom and averaged over about 0.1 eV, is highest (1.79) at +0.95 eV. Within 1.5 eV of the Fermi level it is lowest (0.058) at +0.40 eV."]}, "run_times": {"this_property": ["Our DFT code, r²SCAN single point with density of states (12 atoms, 243 k-points, 1,734-point k-mesh for the density of states): 24 s on 16 vCPUs (AMD EPYC)."]}}